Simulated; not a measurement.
{"material": "amorphous SiO₂", "defect": "interstitial F", "method": "These results are calculated by density functional theory, in the hybrid HSE06 unless a key names another functional. The film is modelled by 6 periodic cells, with no surface, which were chosen from 12 for a low energy, a wide gap and few dangling bonds. First the learned potential PET-MAD-S 1.6 quenched them from the melt at about 80 K/ps, with springs to keep hot anions from pairing. r²SCAN then aged each by keeping whichever of over 100 local disturbances lowered it, and r²SCAN+rVV10 relaxed it to zero stress. Plain r²SCAN then relaxed its atoms once more. Each site is a random hollow of a cell. The film only relaxes about the defect, and isn't melted or annealed with it, so an impurity that was there during growth may be bonded otherwise. The search can move the defect by a bond or more, and to another place at each charge. Our plane-wave PAW DFT code relaxed each charge at fixed volume and spin, first in r²SCAN (500 eV) from distorted starts and from the neighbouring charges' structures, and then in HSE06 (450 eV) from the best of those, at the k-point (¼, ¼, ¼), with Γ too for the band edges. Spin–orbit coupling and zero-point motion are left out. Charged cells have Kumagai and Oba's correction, and vertical levels that of Gake et al., both in our own code, with the film's dielectric constants from perturbation theory in r²SCAN, at Γ in one to three of its cells.", "known_error": "In our tests, mostly on vacancies, H and main-group guests in oxides and nitrides, a site's thermodynamic level in HSE06 moved by 0.05 eV in VASP at the same structures (root mean square), by 0.2 in a cell four times as large, and by 0.2 with 60% more starts, which moved a mean of six sites by 0.1. Most hardly moved, and a few by 1 eV or more. Those starts moved HSE06's vertical levels by 0.4 eV, and formation energies in both HSE06 and r²SCAN by 0.2, apart from two sites in Si₃N₄. Where we compared them, HSE06's gaps of such cells lay from about 1.5 eV under measured ones (SiO₂ and AlN) to about 1 over (Nb₂O₅), so whether a level near an edge is in a real film's gap isn't settled.", "check_against_measurements": "In HSE06, eleven vertical levels in amorphous oxides were 0.9 eV from measured absorption, photoemission and detrapping energies (root mean square), which misses our bar of 0.6, though an absorption also has the attraction that these leave out. The error in a change was 1.2 eV, against 2.1 for predicting none. HSE06's thermodynamic levels in two silicate glasses failed against redox potentials in melts: under 80% of pairs were in order, and changes were worse than predicting none. A melt compensates each charge and these cells don't, and the errors follow the defect's charge, by about 1 eV for each unit.", "warnings": ["Some of these results are doubtful; see the notes after them."], "definitions": "A level is the Fermi level at which two relaxed charges are equal in energy, whatever barrier lies between them. A vertical level keeps the atoms of its first charge, and has no attraction between electron and hole. Each method's edges are its own highest filled and lowest empty levels of the same cell with nothing added. They can be tail states, and they and the film's own traps can lie on the miscoordinated atoms that a fast quench leaves. U is the level at which a charge gains an electron less that at which it loses one. It is given only at sites where every carrier is on or beside the defect, so its mean needn't be the difference of the mean levels. A carrier counts as spread if under about half of it lies in a sphere of 15 atoms' volume. So small a cell can't hold a shallow, hydrogen-like state. A state with no unpaired electron is spin-restricted. Each method has its own state of each charge, which is the lowest that it found, except that one with a spread carrier has to be 0.7 eV lower to count, and one with a carrier trapped elsewhere 0.5 eV. Charges that weren't tried can be lower, as the film itself can trap further carriers. A bond is any contact within 0.45 Å of the covalent radii's sum that no third atom bridges at over 80°. Formation energies have the Fermi level at the method's own valence edge, and exchange atoms with F₂ molecules. They leave out what the glass itself gained, where undoing the defect shows a gain.", "charges_tried": ["0", "−1"], "sites": 6, "levels": [{"charges": "0/−1", "above_valence_edge_in_hse06_ev": {"mean": 2.64, "standard_deviation": 0.44, "sites": 6}, "below_conduction_edge_in_hse06_ev": {"mean": 4.85, "standard_deviation": 0.45, "sites": 6}, "above_valence_edge_by_site_in_hse06_ev": [2.66, 3.01, 2.51, 2.31, 3.27, 2.07], "above_valence_edge_where_all_carriers_are_on_or_beside_the_defect_in_hse06_ev": {"mean": 2.41, "standard_deviation": 0.3, "sites": 3}, "above_valence_edge_in_r2scan_ev": {"mean": 1.77, "standard_deviation": 0.4, "sites": 6}, "notes_on_hse06": ["At 3 of the 6 sites the spin changes on the atoms beside the F, and hardly on the F itself.", "At 3 of the 6 sites a carrier lies mainly on the film's atoms beyond the defect's first neighbours at charge 0, in a trap that the film has anyway or that the defect made."]}], "vertical_levels": [{"from_charge": "0", "to_charge": "−1", "above_valence_edge_in_hse06_ev": {"mean": 5.06, "standard_deviation": 0.56, "sites": 3}, "below_conduction_edge_in_hse06_ev": {"mean": 2.45, "standard_deviation": 0.54, "sites": 3}, "above_valence_edge_by_site_in_hse06_ev": [5.41, null, 5.36, null, null, 4.41], "notes_on_hse06": ["At 3 of the 6 sites there is no value, as a carrier lay away from the defect, the orbital nearest the gap wasn't the defect's, the changed state wasn't found on it, or a calculation failed. The mean leaves such sites out."]}, {"from_charge": "−1", "to_charge": "0", "above_valence_edge_in_hse06_ev": {"mean": 0.91, "standard_deviation": 0.05, "sites": 4}, "below_conduction_edge_in_hse06_ev": {"mean": 6.59, "standard_deviation": 0.04, "sites": 4}, "above_valence_edge_by_site_in_hse06_ev": [0.96, 0.91, 0.84, null, 0.92, null], "notes_on_hse06": ["At 2 of the 6 sites there is no value, as a carrier lay away from the defect, the orbital nearest the gap wasn't the defect's, the changed state wasn't found on it, or a calculation failed. The mean leaves such sites out."]}], "states_in_hse06": [{"charge": "0", "sites_by_where_its_carriers_lie": {"on or beside the defect": 3, "some trapped elsewhere in the film": 3}, "sites_where_it_is_the_lowest_of_the_charges_tried_somewhere_in_the_gap": 6, "sites_by_unpaired_electrons": {"1": 6}, "sites_by_element_with_most_spin": {"O": 6}, "the_guests_spin_and_bonds_are_of": "the 3 of these sites with no carrier elsewhere", "spin_on_the_added_F_where_the_state_has_unpaired_electrons": {"mean": 0.02, "standard_deviation": 0.01, "sites": 3}, "bonds_of_the_added_F": {"Si": {"mean_number": 1.0, "mean_length_angstrom": 1.58}}, "formation_energy_in_hse06_ev": {"mean": -0.29, "standard_deviation": 0.19, "sites": 6}, "formation_energy_in_r2scan_ev": {"mean": -0.48, "standard_deviation": 0.15, "sites": 6}}, {"charge": "−1", "sites_where_it_is_the_lowest_of_the_charges_tried_somewhere_in_the_gap": 6, "sites_by_unpaired_electrons": {"0": 6}, "bonds_of_the_added_F": {"Si": {"mean_number": 1.0, "mean_length_angstrom": 1.65}}, "formation_energy_in_hse06_ev": {"mean": 2.35, "standard_deviation": 0.33, "sites": 6}, "formation_energy_in_r2scan_ev": {"mean": 1.29, "standard_deviation": 0.32, "sites": 6}}], "film": {"cells": 6, "atoms_in_a_cell": {"O": 72, "Si": 36}, "atoms_of_all_its_cells_by_number_of_bonds_in_r2scan": {"O": {"2": 432}, "Si": {"4": 216}}, "density_in_r2scan_rvv10_g_per_cm3": 2.26, "static_dielectric_constant_in_r2scan": 3.8, "electronic_dielectric_constant_in_r2scan": 2.14, "gap_in_hse06_ev": 7.49, "gap_in_r2scan_ev": 6.37, "cells_found_to_trap_one_hole_stably_with_nothing_added_in_hse06": "2 of 6", "cells_found_to_trap_one_electron_stably_with_nothing_added_in_hse06": "1 of 6"}, "notes_on_the_results": {"warnings": ["HSE06 often shares a hole between two O in silica, as at five of our six sites of Al there, where spin resonance finds it on one."]}, "run_times": ["a batch of r²SCAN relaxations in our DFT code, 76 runs (108 to 109 atoms): 15 to 1,109 s each on 16 vCPUs (AMD EPYC, Intel Xeon).", "a batch of r²SCAN single points in our DFT code, 6 runs (108 atoms): 9 to 12 s each on 16 vCPUs (AMD EPYC).", "a batch of HSE06 relaxations in our DFT code, 26 runs (2 to 109 atoms): 12 to 990 s each on 16 vCPUs (AMD EPYC, Intel Xeon).", "a batch of HSE06 single points in our DFT code, 12 runs (108 to 109 atoms): 28 to 469 s each on 16 vCPUs (AMD EPYC)."]}